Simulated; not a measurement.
{"formula": "TaON", "space_group": "C2/m", "property": "point defect", "of": {"defect": "C on O's site", "site": ["O", "4i", 0.3649, 0, 0.7892]}, "method": {"name": "HSE06 supercell at one k-point, with the atoms held where r²SCAN left them after a search in PBEsol, and corrected for its size", "program": "VASP 6.6.1, with our DFT code for the band gap and the permittivities, and pydefect 0.10.1 for the correction", "known_error": "Only two deep acceptors' levels were checked, which were 0.06 and 0.13 eV deeper than measured."}, "notes": ["VASP then ran HSE06 on seven of the defect's structures and on the perfect cell, with the atoms held. Those are the states that were stable in r²SCAN or might become so, and the hybrid hasn't tested any other charge. The valence-band top is the perfect cell's highest level, moved by r²SCAN's step from its k-point to the true top, and the gap of 3.4 eV is HSE06's by our DFT code. These values leave out spin–orbit coupling, which hardly changes the ground state's gap.", "In such a compound of Ta, HSE06's gap may be too wide as well as too narrow, and the levels' depths err with it.", "The remaining notes are on the crystal's structure and ground state.", "A real form can lie above another if it is made at high pressure or temperature. DFT can also misrank two forms, as r²SCAN puts rutile above anatase, and hcp Co above bcc.", "The gap in r²SCAN is typically 20 to 30% too narrow, by our tests."], "caution": "Some of these results are doubtful; see the notes after them.", "values": {"host_band_gap_eV": 3.38, "stable_charges": [4, -2], "further_charges_may_be_stable": true, "transition_levels": [{"charges": "+4/-2", "above_valence_band_eV": 2.07, "below_conduction_band_eV": 1.31}]}, "structure": {"cell": {"a": 13.063, "b": 3.857, "c": 6.722, "beta": 107.68}, "sites": [["Ta", "4i", 0.1023, 0, 0.2078], ["Ta", "4i", 0.1885, 0, 0.8049], ["O", "4i", 0.1403, 0, 0.5065], ["O", "4i", 0.3649, 0, 0.7892], ["N", "4i", 0.0543, 0, 0.863], ["N", "4i", 0.2586, 0, 0.1476]], "relaxed_in": "r²SCAN", "starting_structure": "a measured one from the Crystallography Open Database"}, "ground_state": {"method": "r²SCAN", "program": "our DFT code", "energy_above_hull_meV_per_atom": 42, "magnetic_order": "none"}, "notes_on_the_results": {"notes": ["Charges from +4 to −2 were calculated, in a supercell of 72 atoms whose images lie 9.7 Å apart. There, at one mean-value k-point, away from Γ, VASP relaxed 21 defect structures with PBEsol, and then, with r²SCAN, the best at each charge that the defect held. A relaxation stops, often at its first step in the second functional, once it is predicted to gain under 4 meV more in the first or 8 meV in the second, and that gain is counted. One that runs out of steps may have up to 50 meV left. The size correction (after Kumagai and Oba) uses a static permittivity of 31 to 41 by axis. Of two sites it is on the one that is lowest at a charge of −2, by 1.21 eV in PBEsol. Its other charges were started only there, and on another site its levels may differ.", "As the Fermi level rises through the gap, the defect's charge goes from +4 to −2. (+4/−2) lies 2.07 eV above the valence-band top and 1.31 eV below the conduction-band bottom. It takes more than one electron at once (negative U), and there the charge +3 lies 0.56 eV higher, +2 lies 0.63 eV higher, +1 lies 0.59 eV higher, 0 lies 0.65 eV higher and −1 lies 0.33 eV higher.", "Counting from the valence-band top, the study from r²SCAN's energies, in the same gap, has (+4/−2) at 1.96 eV.", "At a charge of −2, it has 3 Ta at 1.96 to 2.08 Å, where O had 3 Ta at 1.97 to 2.34 Å. At a charge of +4, it has 2 O at 1.29 Å, where O had 3 Ta at 1.97 to 2.34 Å (of which 3 Ta are now 2.34 to 3.15 Å away), and lies 1.2 Å off the site, and 2 O atoms have moved 0.7 to 0.9 Å towards the defect's site.", "No charge more positive than +4 was calculated, though it may reach one, so a level may be missing. Only the nearest neighbours are listed, so longer bonds may be left out.", "The remaining notes are on the crystal's structure and ground state.", "The crystal lies 42 meV per atom above another structure of this formula, a measured one (COD 1525454) in space group P2_1/c."]}, "run_times": {"this_property": ["Our DFT code, r²SCAN single point (12 atoms, 72 k-points): 8 s on 4 vCPUs (AMD EPYC).", "Our DFT code, HSE06 single point with band energies (12 atoms, 72 k-points, bands at 7 k-points): 78 s on 16 vCPUs (AMD EPYC).", "Our DFT code, r²SCAN single point with band energies (12 atoms, 135 k-points, bands at 4 k-points): 10 s on 4 vCPUs (AMD EPYC).", "Our DFT code, r²SCAN DFPT Γ-point phonons, permittivity and Born charges with their ground state (12 atoms, 96 k-points, further k-points of its own for the field's response): 35 s on 16 vCPUs (AMD EPYC).", "pydefect, finite-size charge corrections, 29 runs: 2 to 4 s each on 4 vCPUs, summing to 73 s.", "Its runs, timed or not, include those on the perfect crystal, and the semilocal search for the defect's structures."]}}